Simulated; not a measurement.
{"formula": "CaP4O11", "space_group": "Cmce", "property": "relaxed structure and formation energy", "method": {"name": "r²SCAN", "program": "dft", "known_error": "On oxides and halides in our tests, it missed measured formation enthalpies by 0.07 eV per atom and volumes by 1% on average. Its competing phases and elements may have used any of our builds. Put on one zero, their energies agreed within 0.13 meV per atom in nine of ten, but about one magnetic run in fifty ended in another state."}, "notes": ["A learned potential took the relaxation's first steps, and DFT finished it. No distortion of lower symmetry was looked for, except any that an order of spins or orbitals brings, so the crystal may be unstable against one.", "The hull is built from a list of measured and predicted phases of these elements, in the same method. Most of those were relaxed by a learned potential and then loosely by DFT, which in a few left the potential's cell as it was.", "A label such as P1 counts that element's sites, in the structure's order.", "The formation energy is relative to fcc Ca, black P (measured enthalpies usually start from red P or else from white P, which lies higher) and O₂ molecules.", "The relaxed crystal is itself among the listed phases, one from the Materials Project.", "The gap in r²SCAN is typically 20 to 30% too narrow, by our tests."], "values": {"formation_energy_eV_per_atom": -2.48, "energy_above_hull_meV_per_atom": 0, "cohesive_energy_eV_per_atom": 5.41, "band_gap_eV": 6.27, "gap_is_direct": true, "least_direct_gap_eV": 6.27, "density_g_per_cm3": 2.29, "volume_Å3_per_atom": 15.38, "magnetic_order": "none", "dimensions_of_bonding": 3, "is_polar": false, "nearest_neighbours_Å": {"P–O": 1.45, "Ca–O": 2.28}, "neighbours": {"Ca": "6 O (1 at 2.28, 3 at 2.32 and 2 at 2.34 Å) [CaO₆ octahedron, angles 81 to 106°]", "P1, P2 and P3": "4 O at 1.45 to 1.64 Å", "O1, O4 and O7": "2 P at 1.56 to 1.64 Å (128 to 138° apart)", "O2, O3, O5 and O6": "1 P at 1.45 to 1.47 Å and 1 Ca at 2.28 to 2.34 Å"}, "lowest_mixture_of_other_formulas": [{"formula": "Ca2P6O17", "space_group": "P2_1", "share_of_atoms": 0.781, "formation_energy_eV_per_atom": -2.564, "structure_is_from": "the Materials Project"}, {"formula": "P2O5", "space_group": "Pnma", "share_of_atoms": 0.219, "formation_energy_eV_per_atom": -2.118, "structure_is_from": "the Materials Project"}], "energy_above_that_mixture_meV_per_atom": -14}, "structure": {"cell": {"a": 12.715, "b": 12.182, "c": 12.708}, "sites": [["Ca", "8f", 0, 0.2335, 0.0281], ["P", "8d", 0.1792, 0, 0], ["P", "8f", 0, 0.094, 0.2876], ["P", "16g", 0.1736, 0.0619, 0.6622], ["O", "8e", 0.25, 0.3905, 0.25], ["O", "8f", 0, 0.1339, 0.3969], ["O", "8f", 0, 0.1667, 0.1958], ["O", "16g", 0.0979, 0.0096, 0.2697], ["O", "16g", 0.1251, 0.1047, 0.9788], ["O", "16g", 0.1266, 0.1502, 0.601], ["O", "16g", 0.2386, 0.0238, 0.403]], "relaxed_in": "r²SCAN", "before_relaxation": {"source": "a calculated one from the Materials Project", "space_group": "Cmce", "cell": {"a": 12.823, "b": 12.364, "c": 12.949}, "sites": [["Ca", "8f", 0, 0.2329, 0.0305], ["P", "8d", 0.1785, 0, 0], ["P", "8f", 0, 0.0956, 0.2889], ["P", "16g", 0.1737, 0.0608, 0.6623], ["O", "8e", 0.25, 0.3941, 0.25], ["O", "8f", 0, 0.1386, 0.3958], ["O", "8f", 0, 0.1639, 0.1953], ["O", "16g", 0.0991, 0.0128, 0.272], ["O", "16g", 0.1258, 0.1048, 0.9812], ["O", "16g", 0.1258, 0.15, 0.6046], ["O", "16g", 0.2392, 0.0227, 0.4037]]}}, "notes_on_the_results": {"notes": ["Through its 6 O, Ca shares corners with 6 P. Through their 4 O, P1 and P2 each share corners with 2 Ca and 2 P (P–O–P 128 to 138°). Through its 4 O, P3 shares corners with 1 Ca and 3 P (P–O–P 128 to 138°).", "Another structure of this formula, one from the Materials Project in space group P2_1/c, is level with the crystal, and has nearly the same volume.", "No moments survive from a start with parallel spins.", "The band gap is direct, at Γ. The valence bands are as high at the zone-boundary point k = (0, 0, 0.5), to within 0.01 eV. Here k is in the reciprocal axes of the conventional cell."]}, "run_times": {"relaxation_and_ground_state": ["The learned potential PET-MAD, first guess at the structure, which DFT may not use (64 atoms): 21 s on 4 vCPUs (AMD EPYC).", "r²SCAN single point, 2 runs (64 atoms): 27 s (36 k-points) and 44 s (16 k-points, spin-polarised) on 16 vCPUs (Intel Xeon).", "r²SCAN relaxation (64 atoms, 16 k-points, 6 steps): 15 s on 16 vCPUs (AMD EPYC).", "r²SCAN single point with band energies, 2 runs (64 atoms, 16 k-points): 36 s (bands at 40 k-points) and 67 s (bands at 17 k-points) on 16 vCPUs (Intel Xeon).", "Together these used 52 vCPU-minutes."]}}